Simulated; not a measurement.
{"formula": "NdOCl", "space_group": "P4/nmm", "property": "point defect", "of": {"defect": "interstitial Cl"}, "method": {"name": "HSE06 supercell at one k-point, with the atoms held where r²SCAN left them after a search in PBEsol, and corrected for its size", "program": "VASP 6.6.1, with our DFT code for the band gap and the permittivities, and pydefect 0.10.1 for the correction"}, "notes": ["Charges from +1 to −1 were calculated, in a supercell of 48 atoms whose images lie 10.6 Å apart. There, at one mean-value k-point, away from Γ, VASP relaxed twelve defect structures with PBEsol, and then, with r²SCAN, the best at each charge that the defect held. A relaxation stops, often at its first step in the second functional, once it is predicted to gain under 4 meV more in the first or 8 meV in the second, and that gain is counted. One that runs out of steps may have up to 50 meV left. The size correction (after Kumagai and Oba) uses a static permittivity of 10.1 to 15.4 by axis.", "Only its likeliest places were calculated, so a lower one may have been missed. Only the nearest neighbours are listed, so longer bonds may be left out.", "The remaining notes are on the crystal's structure and ground state.", "Nd is calculated as trivalent, with its 4f electrons held in the core, so their moment and levels are left out. Its PAW file is pslibrary's, regenerated with an added f projector that was set by agreement with VASP.", "The gap in r²SCAN is usually too narrow, but the 4f levels that are left out, above all Pr's and Tb's, can really lie inside a wide gap, and make the real one narrower still."], "caution": "Some of these results are doubtful; see the notes after them.", "values": {"host_band_gap_eV": 6.07, "stable_charges": [1, -1], "transition_levels": [{"charges": "+1/-1", "above_valence_band_eV": 1.56, "below_conduction_band_eV": 4.5}]}, "structure": {"origin_choice": 2, "cell": {"a": 4.051, "c": 6.805}, "sites": [["Nd", "2c", 0.25, 0.25, 0.1739], ["O", "2a", 0.75, 0.25, 0], ["Cl", "2c", 0.25, 0.25, 0.6284]], "relaxed_in": "r²SCAN", "starting_structure": "a measured one from the Crystallography Open Database"}, "ground_state": {"method": "r²SCAN", "program": "our DFT code", "energy_above_hull_meV_per_atom": 0, "magnetic_order_without_4f_moments": "none"}, "notes_on_the_results": {"notes": ["VASP then ran HSE06 on three of the defect's structures and on the perfect cell, with the atoms held. Those are the states that were stable in r²SCAN or might become so, and the hybrid hasn't tested any other charge. The valence-band top is the perfect cell's highest level, moved by r²SCAN's step from its k-point to the true top, and the gap of 6.1 eV is HSE06's by our DFT code. The 4f electrons of Nd are held in the core, so any band edge, level or trapping that they would bring is left out.", "As the Fermi level rises through the gap, the defect's charge goes from +1 to −1. (+1/−1) lies 1.56 eV above the valence-band top and 4.50 eV below the conduction-band bottom. It takes more than one electron at once (negative U), and there the charge 0 lies 0.16 eV higher.", "Counting from the valence-band top, the study from r²SCAN's energies, in the same gap, has (+1/−1) at 1.59 eV.", "At a charge of −1, it has 4 Cl at 2.82 Å, 4 Nd at 2.94 to 2.97 Å and 2 O at 3.27 to 3.30 Å. At a charge of +1, it has 2 Cl at 2.17 Å.", "HSE06 often makes so wide a gap too narrow, by a few tenths of an eV or, in the widest, by over 2 eV, so levels may lie further from one edge or both than is given, and one just inside the true gap may be missed."], "on_the_method": {"known_error": "This sort of defect wasn't checked systematically, but donors' levels deeper than 0.1 eV were 0.3 eV from measured ones on average, and anion vacancies' 0.5 eV."}}, "run_times": {"this_property": ["Our DFT code, r²SCAN single point (6 atoms, 96 k-points): 6 s on 4 vCPUs (AMD EPYC).", "Our DFT code, HSE06 single point with band energies (6 atoms, 75 k-points, bands at 5 k-points): 35 s on 16 vCPUs (AMD EPYC).", "Our DFT code, r²SCAN single point with band energies (6 atoms, 245 k-points, bands at 4 k-points): 8 s on 4 vCPUs (AMD EPYC).", "Our DFT code, r²SCAN DFPT Γ-point phonons, permittivity and Born charges with their ground state (6 atoms, 96 k-points, 384-point k-mesh for the field's response in a reduced basis, 864-point k-mesh for the sum of the electric susceptibility): 1.7 min on 4 vCPUs (Intel Xeon 6975P-C).", "pydefect, finite-size charge corrections, 14 runs: 2 to 3 s each on 4 vCPUs, summing to 29 s.", "Its runs, timed or not, include those on the perfect crystal, and the semilocal search for the defect's structures."]}}